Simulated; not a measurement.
{"material": "A free film of antipolar orthorhombic (Pbca) HfO2 with (201) faces, 7 layers of cations thick, at its crystal's own lattice, bare", "series": ["A free film of antipolar orthorhombic (Pbca) HfO2 with (201) faces, at its crystal's own lattice, bare. What changes is the thickness.", "A free film of HfO2 with faces that come from the fluorite cube's {110}, 7 layers of cations thick, at its crystal's own lattice, bare. What changes is the phase and its face.", "A free film of a compound in the phase antipolar orthorhombic (Pbca) with (201) faces, 7 layers of cations thick, at its crystal's own lattice, bare. What changes is the compound."], "method": "Plane-wave PAW DFT in VASP 6.6.1, with static nuclei and a 600 eV cutoff, on a neutral periodic film of Hf28O56 with 14 Å of vacuum and a dipole correction. It was cut from the crystal's r²SCAN+rVV10 structure (indexed on a cell of 9.976, 5.215 and 5.042 Å at 90.0°, 90.0° and 90.0°), with a face of 5.215 × 14.184 Å at 90.0°. Energies are on a 2×1 k-mesh that is shifted off Γ. Levels are on a 2×2 one with Γ, which can miss a band's edge, and so are HSE06's energies, as differences from r²SCAN+rVV10's. One-shot HSE06 is HSE06's energy and levels on r²SCAN+rVV10's orbitals, without self-consistency. There is no vibrational energy, substrate or electrode. The learned potential PET-MAD, with an electrostatic term of ours, relaxed 2442 arrangements of a face on 5 cuts of the crystal, with the inside held, and then 100 whole films. It also relaxed 6 starts made from the forms that like films take at another thickness or strain, in a smaller cell or in a like compound. With steps from PET-MAD, r²SCAN+rVV10 relaxed 2 structures, and this is the lowest that keeps the phase. The others ended +0.43 eV from it. No larger cell was searched, and no other phase unless this film or a like one fell into it. Every atom was free, with no symmetry. The other functionals' values are single points on that structure and on its crystal's. By our own marks, a film keeps its phase if at most a twentieth of its middle layers' bonds break, as few are new, and as vectors they lie within 0.35 Å of the crystal's on average. A bond that moves by over 1.2 Å counts as broken.", "known_errors": ["r²SCAN+rVV10's bare surface energies, as means over Wulff shapes, against 17 measured on oxides, nearly all by calorimetry on powders: 28% off on average (our mark is 25%), and 7 are too large in size; the changes between them are 79% off (mark 50%), and 37 of 49 go the right way. This missed our marks. The measurements disagree too: monoclinic ZrO2 has 3.45 J/m² by its heat of solution (Radha et al., 2009), and 1.93 by that of adsorbing water (Drazin and Castro, 2015).", "r²SCAN+rVV10's shifts of the outer atoms, against 18 from diffraction on TiO2, Al2O3, MgO and ZnO: 64% off on average (our mark is 40%), and 12 are too large in size; 16 of 18 have the right sign. This missed our marks.", "The crystals' ionisation energies in HSE06, one-shot or self-consistent, against 9 from photoemission on oxides and GaN: 7% off on average (our mark is 10%), and 3 are too large in size; the changes between them are 71% off (mark 50%), and 24 of 27 go the right way. This missed our marks.", "A search with twice the effort, from another seed, found a lower form, by over 0.02 J/m², in 0 of 40 bare films that keep their phase. The largest gain was 0.00 J/m², or 0% of their mean surface energy.", "The records give the forms so found, but a film with no such start may have missed as much.", "In PBEsol, Quantum ESPRESSO's energies for each area differ from VASP's by 1.1% on average, in 82 of our bare films.", "On average over the 348 of our bare HfO2 films that had both, one-shot HSE06 differs from self-consistent HSE06 by 0.3% in the energy for each area, +0.05 eV (+0.6%) in the ionisation energy and +0.13 eV (+2.5%) in the gap.", "Another code, our DFT code, with its own PAW files, puts the polar, antipolar and tetragonal crystals' r²SCAN+rVV10 energies over the monoclinic's within 2.1 meV per cation of VASP's, and within 3.5%."], "thickness_at_the_crystal's_density_nm": 1.24, "r²SCAN+rVV10_phase": "Of the 134 bonds that its middle has as cut, it has broken 0, and it has made 0 new. As vectors they lie 0.25 Å from the crystal's. The coordination there is 6.9. So it keeps its phase.", "energies": {"about": "The film's energy over that of its crystal, for the area of its two faces, so it's their mean.", "surface_energy_J_per_m2": {"r²SCAN+rVV10": 1.973, "r²SCAN": 1.719, "PBEsol": 1.596, "LDA": 1.839, "one-shot HSE06": 1.584, "spread_as_percent_of_the_main_value": 20}, "the_compound's_usual_phase": "monoclinic (P2₁/c)", "the_film's_energy_over_that_phase's_crystal_meV_per_cation": {"r²SCAN+rVV10": 674.8, "r²SCAN": 611.0, "PBEsol": 568.7, "LDA": 635.4, "one-shot HSE06": 579.3}, "its_own_crystal's_part_of_that_meV_per_cation": {"r²SCAN+rVV10": 24.0, "r²SCAN": 44.1, "PBEsol": 42.3, "LDA": 28.9, "one-shot HSE06": 56.9}}, "r²SCAN+rVV10_stress": {"about": "The film's stress beyond its crystal's, as the mean of its two faces. It's positive where a face would shrink, and x is along the cell's first axis.", "surface_stress_N_per_m": {"xx": -1.24, "yy": 7.97, "xy": 0.54}}, "levels_eV": {"the_top's_vacuum_over_the_bottom's": {"r²SCAN+rVV10": 0.01, "r²SCAN": 0.01, "PBEsol": 0.01, "LDA": 0.01}, "about_the_edges": "Against the vacuum beside each face. The film's own edges are its last filled and first empty levels, wherever in the film they lie. The crystal's edges are those of the bulk, placed by the mean potential at the middle layers' cations, so they leave out surface states and confinement.", "the_film's_own_edges": {"r²SCAN+rVV10": {"top": {"ionisation_energy": 6.13, "electron_affinity": 1.85}, "bottom": {"ionisation_energy": 6.12, "electron_affinity": 1.84}, "gap": 4.28}, "one-shot HSE06": {"top": {"ionisation_energy": 6.84, "electron_affinity": 1.53}, "bottom": {"ionisation_energy": 6.84, "electron_affinity": 1.52}, "gap": 5.31}}, "the_crystal's_edges": {"r²SCAN+rVV10": {"top": {"ionisation_energy": 6.51, "electron_affinity": 1.62}, "bottom": {"ionisation_energy": 6.51, "electron_affinity": 1.61}, "gap": 4.9}, "one-shot HSE06": {"top": {"ionisation_energy": 7.27, "electron_affinity": 1.12}, "bottom": {"ionisation_energy": 7.27, "electron_affinity": 1.12}, "gap": 6.15}}}, "r²SCAN+rVV10_structure": {"about": "Coordinations are Hoppe's effective ones, with their weighted bond lengths. An anion's charge is Bader's, with its hydrogens'. A face's anions are those down to 1.2 Å under its outer layer of cations.", "space_group_within_0.05_A": "P-1", "its_cut_leaves_two_like_faces": true, "the_crystal": {"coordination": 6.9, "bond_A": 2.132, "bader_charge_e": 2.66, "anions": ["8 O on 3 cations at 2.10 Å, -1.33 e", "8 O on 4 cations at 2.17 Å, -1.34 e"]}, "layers_of_cations_from_the_top": {"coordination": [4.8, 6.5, 6.9, 6.9, 6.9, 6.5, 4.8], "bond_A": [2.047, 2.131, 2.148, 2.142, 2.148, 2.131, 2.047], "bader_charge_e": [2.58, 2.65, 2.66, 2.66, 2.66, 2.65, 2.58]}, "spacings_between_them_A": [1.687, 1.755, 1.77, 1.77, 1.755, 1.687], "their_changes_from_the_crystal's_percent": [-4.9, -1.0, -0.2, -0.2, -1.0, -4.8], "each_face's_anions_and_any_foreign_ones_inside": {"top": ["2 O on 2 cations at 2.04 Å, -1.32 e", "6 O on 3 cations at 2.12 Å, -1.31 e"], "bottom": ["2 O on 2 cations at 2.04 Å, -1.32 e", "6 O on 3 cations at 2.12 Å, -1.31 e"]}, "cell_A": [[5.215, 0.0, 0.0], [0.0, 14.184, 0.0], [0.0, 0.0, 26.1]], "fractional_positions": {"O": "0.5095 0.6566 0.7314; 0.5208 0.1549 0.7304; 0.2554 0.3918 0.7172; 0.2605 0.8911 0.7127; 0.7357 0.4115 0.7027; 0.7319 0.9095 0.7008; 0.1054 0.5448 0.6735; 0.1232 0.0396 0.6659; 0.2266 0.2531 0.6506; 0.2184 0.7539 0.6458; 0.6089 0.5826 0.6390; 0.6361 0.0669 0.6385; 0.7366 0.2724 0.6379; 0.7446 0.7704 0.6361; 0.3963 0.4181 0.6188; 0.3741 0.9038 0.6011; 0.9109 0.4816 0.5868; 0.8761 0.9418 0.5768; 0.2462 0.1290 0.5742; 0.2606 0.6307 0.5714; 0.0922 0.3108 0.5600; 0.7528 0.1557 0.5600; 0.7492 0.6580 0.5564; 0.1204 0.7801 0.5327; 0.6031 0.3714 0.5316; 0.6146 0.8260 0.5078; 0.2471 0.5042 0.5066; 0.2560 0.0046 0.5059; 0.7439 0.0278 0.4941; 0.7528 0.5283 0.4935; 0.3852 0.2065 0.4922; 0.3968 0.6611 0.4684; 0.8794 0.2523 0.4674; 0.2507 0.3745 0.4437; 0.9079 0.7218 0.4400; 0.2471 0.8767 0.4400; 0.7393 0.4018 0.4287; 0.7537 0.9034 0.4258; 0.1239 0.0907 0.4232; 0.0890 0.5509 0.4132; 0.6259 0.1287 0.3989; 0.6036 0.6145 0.3813; 0.2553 0.2620 0.3639; 0.2634 0.7600 0.3621; 0.3637 0.9655 0.3615; 0.3910 0.4499 0.3610; 0.7815 0.2786 0.3542; 0.7734 0.7794 0.3493; 0.8767 0.9928 0.3341; 0.8943 0.4876 0.3265; 0.2680 0.1230 0.2992; 0.2642 0.6209 0.2974; 0.7394 0.1414 0.2873; 0.7444 0.6405 0.2828; 0.4792 0.8775 0.2696; 0.4903 0.3758 0.2686", "Hf": "0.5036 0.2898 0.7012; 0.4677 0.0233 0.7007; 0.4641 0.5230 0.6996; 0.5006 0.7825 0.6974; 0.0195 0.8917 0.6457; 0.0255 0.3959 0.6453; 0.9660 0.1505 0.6262; 0.9651 0.6393 0.6231; 0.4551 0.2688 0.5724; 0.4622 0.7636 0.5695; 0.5357 0.5157 0.5651; 0.5348 0.0187 0.5642; 0.9656 0.3963 0.5024; 0.0356 0.1393 0.5006; 0.9643 0.8931 0.4994; 0.0342 0.6362 0.4976; 0.4652 0.0137 0.4357; 0.4642 0.5168 0.4350; 0.5377 0.2688 0.4305; 0.5449 0.7636 0.4276; 0.0348 0.3931 0.3769; 0.0340 0.8819 0.3738; 0.9744 0.6366 0.3547; 0.9804 0.1407 0.3544; 0.4993 0.2499 0.3027; 0.5358 0.5093 0.3004; 0.5323 0.0091 0.2993; 0.4963 0.7426 0.2988"}}, "run_times": ["a crystal's r²SCAN+rVV10 relaxation in VASP, with steps from PET-MAD, 3 runs (12 to 24 atoms): 415 to 482 s each on 16 vCPUs (AMD EPYC).", "a search of the faces with the learned potential PET-MAD, 6 runs (84 atoms): 370 to 1,268 s each on 16 vCPUs (AMD EPYC, Intel Xeon).", "a film's r²SCAN+rVV10 relaxation in VASP, with steps from PET-MAD, 2 runs (84 atoms): 729 to 928 s each on 32 vCPUs (AMD EPYC).", "relaxations with the learned potential PET-MAD, 3 runs (84 atoms): 55 to 118 s each on 8 vCPUs (AMD EPYC, Intel Xeon).", "a film's single points in VASP, in r²SCAN+rVV10, r²SCAN, PBEsol and the LDA, with Bader's charges by critic2 (84 atoms): 2,205 s on 32 vCPUs (AMD EPYC).", "a film's one-shot HSE06 single point in VASP, after one in r²SCAN+rVV10 (84 atoms): 1,612 s on 32 vCPUs (AMD EPYC).", "a crystal's single points in VASP, in r²SCAN+rVV10, r²SCAN, PBEsol and the LDA, with Bader's charges by critic2, 3 runs (12 to 24 atoms): 176 to 378 s each on 16 vCPUs (AMD EPYC).", "a crystal's one-shot HSE06 single point in VASP, after one in r²SCAN+rVV10, 2 runs (24 atoms): 238 to 695 s each on 16 vCPUs (AMD EPYC).", "a crystal's one-shot HSE06 single point in VASP, after one in r²SCAN+rVV10 (12 atoms): 135 s on 8 vCPUs (AMD EPYC).", "a crystal's r²SCAN+rVV10 relaxation in VASP, with steps from PET-MAD, 6 runs (12 atoms): 264 to 519 s each on 8 vCPUs (AMD EPYC)."]}